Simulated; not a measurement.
{"material": "amorphous SiO₂/largely crystalline HfO₂ with an oxide layer of 50% In and 50% Nb, at 10.9×10¹⁴ cations/cm²", "family": "thinner and thicker dipole layers between amorphous silica and largely crystalline hafnia", "design": {"dopant": "Nb", "codopant": "In", "share": 50, "cations": 12}, "added_cations_1e14_per_cm2": {"In": 5.44, "Nb": 5.44}, "method": "Learned potentials made this structure. NEP89 quenched the two films, and PET-MAD relaxed them, and then, with every mass set to 25 u, melted the middle of the stack at 5000 K, held it at 3200 K for 4.5 ps, cooled it to 1400 K in 9 ps and then to 100 K, and relaxed it. r²SCAN at 500 eV (PAW, Γ point, dipole correction) then relaxed it for up to 12 steps, towards 0.12 eV/Å. Atoms tagged 0 stayed where the potentials put them, and those tagged 2 moved as one body. The undoped stacks' and crystalline oxides' values were calculated beforehand in the DFT code, with the same PAW files. A threshold shift is the vacuum step of a blank, which is the same stack with a layer of HfO₂, less this stack's. The blank's layer has as many cations as this one. What HSE06 adds to the blank is taken from a blank with eight. No cell was tested for whether bonds still join the silica to the hafnia.", "check_against_measurements": "At this dose the method failed its check. With La, Al and Y, mean shifts from the blank were 0.37 V off, where predicting no shift gives 0.29, though the three came out in the measured order. From the stack with no layer, which wasn't the check's zero, they were 0.20 V off. The measured values were interpolated or scaled from other doses, and the other elements and quantities are unchecked at this one. No measured shift was compared for In. No measured shift was compared for Nb.", "limits": "There is no silicon channel, gate metal or fixed charge, and the layer was put at the interface by hand. The potentials have no explicit long-range electrostatics. PET-MAD's energies favour large dipoles more than r²SCAN's do, so it probably exaggerates differences between layers. The slab's free faces can set its gap. The melt's height is fixed by an assumed volume for each oxide, which the added thickness mostly repeats.", "note": "This is one small glass. Its step scatters from glass to glass by 0.6 to 1.2 V, depending on the layer, so only the mean of many is a prediction. A state's shares are as the DFT code divides it among the atoms, and another division would give other shares.", "zero_of_the_shifts": "The blank only adds HfO₂ to HfO₂, which should shift nothing, yet its vacuum step lies 0.41 ± 0.05 V from that of the stack with no layer, for an unknown cause. So the zero of these shifts is unsure by about that much, and those from the blank were mostly more negative than the measured ones. This layer's mean shift is negative from the blank and positive from the stack with no layer, so the calculation doesn't show which way it moves a threshold.", "threshold_shift_of_all_cells_V": {"mean": -0.185, "standard_error": 0.071, "cells": 127, "mean_from_the_stack_with_no_layer": 0.226}, "r2SCAN": {"vacuum_step_hafnia_less_silica_eV": -1.114, "slab_gap_eV": 2.95, "highest_filled_state_shares": {"Si": 0.0, "O": 0.96, "Hf": 0.04, "In": 0.0, "Nb": 0.0}, "lowest_empty_state_shares": {"Si": 0.01, "O": 0.36, "Hf": 0.06, "In": 0.08, "Nb": 0.5}, "threshold_shift_V": -1.001, "largest_force_left_eV_per_angstrom": 0.073, "dopants": {"In": {"effective_coordination_number": 5.09, "oxygen_bond_angstrom": 2.139, "share_of_its_oxygens_on_Si": 0.2, "share_of_its_oxygens_on_Hf": 0.48}, "Nb": {"effective_coordination_number": 4.94, "oxygen_bond_angstrom": 1.935, "share_of_its_oxygens_on_Si": 0.07, "share_of_its_oxygens_on_Hf": 0.56}}, "Si_O_Si_bridges": 45, "oxygens_on_one_Si": 6, "O_O_bonds": 0}, "structure_from_the_learned_potentials": {"cell_angstrom": [10.5, 10.5, 31.0], "elements": "Si O Si O Si O Si Si O O O Si O Si O O O Si O O O O Si O Si O O O O Si O O O O O O Si Si Si Si Si O O O O O Si O O O O O O O O O Si O O O Si Si O O O Si O Si O O Si Si O O Hf Hf O O Hf O Hf O O O O Hf Hf O Hf O Hf O O Hf O O O O O Hf O Hf O O O O Hf O O O O Hf O O Hf O O Hf Hf O O Hf O Hf Hf O Hf O O O Hf O O O Hf O O O O O O Hf Hf O In O O O Nb O O O O O O O Nb In Nb O O O O O Nb O Nb In In O O O O O O O In O Nb In", "tags": "010100001111110111111101100110010010111010000111100000100001010011010010121221122121122112221112211121211111221211112211122212121221221222121222111111111111111111111111111111111111", "positions_angstrom": [[3.743, 9.258, 7.348], [4.716, 4.446, 10.474], [0.996, 9.025, 6.506], [4.036, 1.93, 10.952], [5.669, 6.847, 7.514], [3.729, 0.395, 7.561], [1.188, 6.043, 6.187], [9.689, 3.949, 5.955], [6.58, 0.535, 14.862], [9.522, 8.4, 12.493], [8.731, 3.586, 12.802], [8.739, 0.97, 9.392], [0.802, 8.404, 10.519], [1.413, 3.805, 10.801], [6.398, 7.084, 8.939], [7.849, 5.214, 18.781], [5.324, 0.086, 12.547], [8.056, 7.676, 12.599], [0.186, 4.6, 10.058], [9.086, 10.012, 10.125], [5.401, 5.001, 12.899], [0.998, 2.285, 11.255], [3.985, 4.706, 6.308], [7.87, 0.927, 12.666], [4.145, 1.178, 12.347], [5.349, 4.508, 5.382], [6.988, 3.467, 7.216], [8.793, 2.097, 10.557], [2.696, 0.471, 12.492], [10.188, 5.199, 8.621], [9.614, 4.097, 7.583], [0.259, 10.479, 12.092], [8.946, 6.193, 8.906], [3.477, 3.138, 6.547], [2.118, 4.475, 12.064], [4.702, 2.614, 8.628], [5.961, 4.447, 11.499], [10.089, 9.269, 11.226], [3.964, 3.162, 9.905], [4.295, 1.884, 7.244], [8.013, 2.397, 11.936], [2.595, 9.152, 6.198], [4.532, 5.652, 7.558], [8.241, 4.316, 5.25], [0.747, 9.041, 8.117], [2.453, 3.558, 9.554], [8.563, 4.766, 13.926], [7.751, 7.556, 11.014], [8.024, 6.218, 13.333], [8.18, 1.117, 6.212], [0.695, 7.567, 5.84], [9.844, 1.242, 8.221], [0.072, 10.287, 6.018], [0.232, 5.026, 5.369], [1.917, 0.122, 9.987], [2.716, 5.594, 5.783], [6.854, 4.629, 6.065], [5.634, 1.477, 6.431], [7.288, 1.22, 8.623], [6.502, 2.908, 11.686], [9.772, 1.103, 6.57], [6.753, 10.44, 13.31], [5.046, 8.304, 7.011], [3.22, 8.6, 8.741], [7.175, 5.143, 10.663], [7.603, 6.461, 9.828], [6.85, 6.189, 6.574], [1.75, 9.12, 9.37], [0.929, 5.877, 7.798], [10.278, 2.436, 5.771], [1.508, 0.782, 11.428], [7.044, 1.832, 7.126], [3.546, 9.99, 15.61], [3.033, 3.091, 23.737], [0.855, 3.238, 18.264], [1.784, 6.582, 25.324], [5.888, 4.837, 25.747], [7.078, 3.977, 21.417], [0.201, 10.023, 21.405], [0.638, 4.833, 25.75], [1.785, 3.085, 25.323], [1.903, 4.961, 21.9], [8.282, 3.084, 23.738], [4.538, 4.957, 21.842], [1.035, 7.096, 16.476], [9.696, 8.333, 24.219], [7.034, 3.085, 25.324], [10.007, 5.193, 14.539], [0.552, 3.21, 21.697], [0.64, 8.333, 25.744], [4.447, 8.337, 24.219], [5.562, 10.086, 23.934], [8.308, 2.884, 17.543], [4.394, 7.939, 18.359], [3.783, 3.205, 15.805], [0.64, 1.335, 25.746], [8.282, 6.588, 23.737], [4.484, 1.213, 22.031], [7.112, 8.847, 13.276], [1.733, 0.007, 18.605], [3.081, 4.838, 25.696], [5.569, 6.789, 21.365], [0.31, 6.581, 23.934], [2.737, 4.52, 18.232], [9.758, 8.305, 22.06], [2.013, 6.488, 19.944], [3.437, 9.991, 21.55], [4.557, 8.34, 22.078], [0.312, 3.085, 23.933], [3.031, 10.084, 23.736], [1.896, 0.504, 20.669], [9.697, 4.833, 24.22], [9.925, 4.82, 22.139], [7.517, 6.639, 21.263], [8.644, 1.462, 19.173], [10.269, 1.406, 22.109], [8.332, 1.338, 25.695], [1.783, 10.083, 25.321], [8.376, 8.257, 20.27], [8.828, 10.29, 20.412], [9.033, 8.816, 15.365], [9.697, 1.336, 24.22], [5.889, 1.335, 25.749], [7.033, 6.586, 25.322], [5.559, 2.807, 21.247], [3.082, 8.335, 25.694], [0.894, 6.802, 21.72], [3.081, 1.337, 25.689], [0.078, 1.304, 18.519], [8.328, 4.836, 25.692], [4.447, 4.836, 24.22], [4.429, 3.413, 19.753], [8.332, 8.336, 25.696], [8.281, 10.087, 23.738], [8.531, 4.961, 20.602], [5.561, 3.086, 23.935], [3.032, 6.586, 23.737], [5.89, 8.338, 25.746], [0.944, 9.931, 16.566], [0.308, 10.084, 23.934], [4.576, 6.351, 19.657], [4.449, 1.335, 24.218], [7.035, 10.086, 25.325], [5.561, 6.587, 23.932], [5.89, 0.1, 18.783], [5.196, 1.564, 17.427], [0.496, 9.154, 19.525], [9.78, 1.023, 14.853], [4.017, 3.192, 17.613], [7.345, 6.452, 16.39], [5.581, 4.398, 17.376], [9.932, 6.589, 20.282], [7.886, 0.255, 17.682], [5.753, 9.01, 17.392], [2.556, 8.708, 17.948], [8.856, 7.961, 18.388], [2.543, 8.464, 15.93], [4.587, 1.204, 15.411], [10.489, 9.801, 14.954], [2.555, 1.852, 18.014], [0.109, 5.109, 17.781], [7.776, 3.993, 15.163], [9.685, 3.233, 20.037], [3.911, 7.29, 16.492], [7.342, 4.763, 17.065], [4.283, 2.224, 13.574], [0.88, 5.175, 15.81], [8.138, 1.627, 15.92], [7.655, 8.491, 16.835], [6.365, 8.444, 19.946], [6.69, 1.615, 20.028], [0.986, 3.359, 16.245], [1.466, 8.731, 14.318], [2.419, 5.399, 14.852], [1.797, 3.332, 20.144], [1.795, 8.631, 21.841], [3.565, 4.295, 13.549], [4.021, 9.814, 19.566], [3.071, 4.901, 20.319], [0.382, 7.175, 18.451]]}, "structure_after_r2SCAN": {"cell_angstrom": [10.5, 10.5, 31.0], "elements": "Si O Si O Si O Si Si O O O Si O Si O O O Si O O O O Si O Si O O O O Si O O O O O O Si Si Si Si Si O O O O O Si O O O O O O O O O Si O O O Si Si O O O Si O Si O O Si Si O O Hf Hf O O Hf O Hf O O O O Hf Hf O Hf O Hf O O Hf O O O O O Hf O Hf O O O O Hf O O O O Hf O O Hf O O Hf Hf O O Hf O Hf Hf O Hf O O O Hf O O O Hf O O O O O O Hf Hf O In O O O Nb O O O O O O O Nb In Nb O O O O O Nb O Nb In In O O O O O O O In O Nb In", "tags": "010100001111110111111101100110010010111010000111100000100001010011010010121221122121122112221112211121211111221211112211122212121221221222121222111111111111111111111111111111111111", "positions_angstrom": [[3.743, 9.258, 7.348], [4.845, 4.555, 10.388], [0.996, 9.025, 6.506], [4.094, 2.102, 10.964], [5.669, 6.847, 7.514], [3.729, 0.395, 7.561], [1.188, 6.043, 6.187], [9.689, 3.949, 5.955], [6.786, 0.854, 14.812], [9.565, 8.513, 12.45], [8.883, 3.78, 12.674], [8.743, 1.046, 9.392], [0.846, 8.499, 10.544], [1.477, 3.917, 10.791], [6.398, 7.084, 8.939], [8.264, 5.86, 18.53], [5.432, 0.335, 12.577], [8.077, 7.862, 12.521], [0.214, 4.66, 10.062], [9.129, 10.135, 10.174], [5.455, 5.209, 12.831], [1.068, 2.383, 11.198], [3.985, 4.706, 6.308], [8.022, 1.089, 12.593], [4.21, 1.375, 12.369], [5.349, 4.508, 5.382], [6.988, 3.467, 7.216], [8.816, 2.258, 10.464], [2.781, 0.62, 12.452], [10.188, 5.199, 8.621], [9.614, 4.097, 7.583], [0.34, 10.612, 12.109], [8.946, 6.193, 8.906], [3.477, 3.138, 6.547], [2.176, 4.573, 12.061], [4.702, 2.614, 8.628], [6.029, 4.581, 11.482], [10.153, 9.394, 11.234], [4.027, 3.29, 9.878], [4.295, 1.884, 7.244], [8.115, 2.574, 11.881], [2.595, 9.152, 6.198], [4.532, 5.652, 7.558], [8.241, 4.316, 5.25], [0.747, 9.041, 8.117], [2.523, 3.719, 9.544], [8.7, 4.984, 13.775], [7.763, 7.724, 10.938], [8.069, 6.395, 13.21], [8.18, 1.117, 6.212], [0.695, 7.567, 5.84], [9.844, 1.242, 8.221], [0.072, 10.287, 6.018], [0.232, 5.026, 5.369], [1.947, 0.182, 9.955], [2.716, 5.594, 5.783], [6.854, 4.629, 6.065], [5.634, 1.477, 6.431], [7.288, 1.22, 8.623], [6.577, 3.052, 11.744], [9.772, 1.103, 6.57], [6.88, 10.668, 13.296], [5.046, 8.304, 7.011], [3.22, 8.6, 8.741], [7.279, 5.248, 10.698], [7.638, 6.548, 9.824], [6.85, 6.189, 6.574], [1.768, 9.164, 9.36], [0.929, 5.877, 7.798], [10.278, 2.436, 5.771], [1.597, 0.896, 11.385], [7.044, 1.832, 7.126], [3.765, 10.488, 15.559], [3.418, 3.864, 23.511], [1.252, 3.883, 18.125], [2.17, 7.356, 25.098], [6.273, 5.61, 25.521], [7.496, 4.715, 21.168], [0.606, 10.795, 21.264], [1.023, 5.606, 25.524], [2.17, 3.858, 25.097], [2.314, 5.715, 21.702], [8.668, 3.857, 23.512], [4.942, 5.765, 21.633], [1.119, 7.669, 16.157], [10.081, 9.106, 23.993], [7.42, 3.858, 25.098], [10.129, 5.456, 14.384], [0.958, 3.975, 21.506], [1.025, 9.106, 25.518], [4.832, 9.11, 23.993], [5.947, 10.86, 23.708], [8.704, 3.504, 17.349], [4.49, 8.486, 18.086], [4.165, 3.806, 15.66], [1.025, 2.108, 25.52], [8.667, 7.361, 23.511], [4.856, 1.939, 21.803], [7.175, 9.054, 13.228], [2.009, 0.628, 18.383], [3.466, 5.612, 25.47], [6.015, 7.58, 21.141], [0.696, 7.354, 23.708], [3.166, 5.172, 18.06], [10.183, 9.033, 21.851], [2.543, 7.247, 19.741], [3.83, 10.714, 21.295], [4.952, 9.095, 21.852], [0.698, 3.858, 23.707], [3.416, 10.857, 23.51], [2.262, 1.195, 20.409], [10.082, 5.606, 23.994], [10.32, 5.575, 21.92], [7.956, 7.388, 20.953], [9.0, 2.16, 19.011], [10.694, 2.18, 21.92], [8.717, 2.112, 25.469], [2.168, 10.856, 25.095], [8.893, 9.042, 20.058], [9.256, 11.088, 20.29], [9.174, 9.539, 15.128], [10.082, 2.109, 23.994], [6.274, 2.108, 25.523], [7.418, 7.359, 25.096], [6.014, 3.486, 21.039], [3.467, 9.108, 25.468], [1.337, 7.561, 21.512], [3.466, 2.11, 25.463], [0.433, 1.955, 18.309], [8.714, 5.609, 25.466], [4.832, 5.61, 23.994], [4.849, 4.109, 19.593], [8.717, 9.109, 25.47], [8.666, 10.86, 23.512], [8.95, 5.699, 20.363], [5.946, 3.859, 23.709], [3.417, 7.359, 23.511], [6.275, 9.111, 25.52], [1.143, 10.512, 16.255], [0.694, 10.857, 23.708], [5.073, 7.078, 19.437], [4.834, 2.108, 23.992], [7.42, 10.859, 25.099], [5.946, 7.36, 23.706], [6.296, 0.586, 18.671], [5.563, 2.121, 17.333], [0.749, 9.842, 19.387], [10.032, 1.652, 14.635], [4.391, 3.796, 17.48], [7.854, 6.876, 16.032], [5.943, 4.997, 17.244], [10.413, 7.288, 20.062], [8.206, 0.902, 17.579], [6.061, 9.403, 17.301], [2.602, 9.209, 17.74], [9.211, 8.613, 18.152], [2.658, 9.006, 15.671], [4.869, 1.668, 15.404], [10.678, 10.412, 14.643], [2.926, 2.46, 17.854], [0.535, 5.736, 17.638], [7.883, 4.243, 15.001], [10.116, 3.938, 19.824], [4.027, 7.809, 16.269], [7.707, 5.26, 16.884], [4.276, 2.457, 13.56], [1.051, 5.727, 15.6], [8.374, 2.12, 15.78], [7.922, 8.875, 16.612], [6.913, 9.404, 19.946], [7.06, 2.278, 19.847], [1.328, 3.945, 16.114], [1.668, 9.236, 14.073], [2.564, 5.952, 14.622], [2.246, 4.034, 19.995], [2.212, 9.386, 21.644], [3.645, 4.566, 13.549], [4.281, 10.367, 19.275], [3.513, 5.613, 20.151], [0.752, 7.846, 18.208]]}, "run_times": ["melt and quench of 2 cells with the learned potential PET-MAD, 64 runs (180 atoms): 2,372 to 5,645 s each on 4 vCPUs (AMD EPYC, Intel Xeon).", "r²SCAN relaxation, 128 runs (180 atoms): 135 to 1,018 s each on 16 vCPUs (AMD EPYC, Intel Xeon).", "HSE06 single point, 4 runs (180 atoms): 771 to 895 s each on 16 vCPUs (AMD EPYC)."]}